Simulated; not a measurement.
{"material": "amorphous SiO₂/largely crystalline HfO₂ with an oxide layer of 50% Rb and 50% Zr", "family": "dipole layers between amorphous silica and largely crystalline hafnia", "design": {"dopant": "Rb", "codopant": "Zr", "share": 50}, "added_cations_1e14_per_cm2": {"Rb": 3.63, "Zr": 3.63}, "method": "Learned potentials made this structure. NEP89 quenched the two films, and PET-MAD relaxed them, and then, with every mass set to 25 u, melted the middle of the stack at 5000 K, held it at 3200 K for 4.5 ps, cooled it to 1400 K in 9 ps and then to 100 K, and relaxed it. r²SCAN at 500 eV (PAW, Γ point, dipole correction) then relaxed it for up to 12 steps, towards 0.12 eV/Å. Atoms tagged 0 stayed where the potentials put them, and those tagged 2 moved as one body. The undoped stacks' and crystalline oxides' values were calculated beforehand in the DFT code, with the same PAW files. A threshold shift is the vacuum step of a blank, which is the same stack with a layer of HfO₂, less this stack's.", "check_against_measurements": "This method missed its check: for six elements, differences between mean shifts were 0.32 V off, where 0.25 was allowed and predicting no change gives 0.44. That supports a large change's direction, and not its size. The other quantities are unchecked. No measured shift was compared for Rb. No measured shift was compared for Zr.", "limits": "There is no silicon channel, gate metal or fixed charge, and the layer was put at the interface by hand. The potentials have no explicit long-range electrostatics. PET-MAD's energies favour large dipoles more than r²SCAN's do, so it probably exaggerates differences between layers. The slab's free faces can set its gap. The melt's height is fixed by an assumed volume for each oxide, which the added thickness mostly repeats.", "note": "This is one small glass. Its step scatters from glass to glass by 0.6 to 1.2 V, depending on the layer, so only the mean of many is a prediction. A state's shares are as the DFT code divides it among the atoms, and another division would give other shares.", "zero_of_the_shifts": "The blank only adds HfO₂ to HfO₂, which should shift nothing, yet its vacuum step lies 0.26 ± 0.05 V from that of the stack with no layer, for an unknown cause. So the zero of these shifts is unsure by about that much, and those from the blank were mostly more negative than the measured ones.", "threshold_shift_of_all_cells_V": {"mean": -1.13, "standard_error": 0.084, "cells": 127, "mean_from_the_stack_with_no_layer": -0.869}, "r2SCAN": {"vacuum_step_hafnia_less_silica_eV": -0.813, "slab_gap_eV": 3.648, "highest_filled_state_shares": {"O": 0.94, "Si": 0.05, "Hf": 0.0, "Zr": 0.0, "Rb": 0.01}, "lowest_empty_state_shares": {"O": 0.32, "Si": 0.01, "Hf": 0.15, "Zr": 0.51, "Rb": 0.02}, "threshold_shift_V": -0.103, "largest_force_left_eV_per_angstrom": 0.101, "dopants": {"Rb": {"effective_coordination_number": 4.99, "oxygen_bond_angstrom": 2.91, "share_of_its_oxygens_on_Si": 0.82, "share_of_its_oxygens_on_Hf": 0.12}, "Zr": {"effective_coordination_number": 4.75, "oxygen_bond_angstrom": 2.047, "share_of_its_oxygens_on_Si": 0.29, "share_of_its_oxygens_on_Hf": 0.59}}, "Si_O_Si_bridges": 42, "oxygens_on_one_Si": 12, "O_O_bonds": 0}, "structure_from_the_learned_potentials": {"cell_angstrom": [10.5, 10.5, 30.0], "elements": "O O O O O O O O O O Si O O Si O Si O Si Si Si O O Si O Si Si O O O O O O O O O Si Si Si Si O O O O Si Si Si Si O O O O O O Si O Si Si Si O Si Si O O O Si O O O O O O O O O Hf O O Hf O O O O Hf Hf O Hf Hf O O O O O O O Hf Hf Hf O O O Hf O O O O Hf O O O O O Hf Hf O O O O Hf O O O Hf Hf O O Hf Hf O O O Hf O Hf O O Hf Hf O Hf O Hf O O O Zr Rb Rb O O Zr O O O Zr O O O Rb Zr Rb O O", "tags": "111111010110011001101100110001111110100000001100101011010100010101000000212212122222111121121111122112211112221212222211212122112222211111212211111111111111111111", "positions_angstrom": [[1.672, 4.975, 12.245], [3.074, 7.132, 12.655], [9.57, 8.193, 13.204], [1.346, 0.505, 10.273], [9.856, 4.73, 11.153], [0.578, 2.555, 11.679], [4.453, 9.65, 7.075], [9.265, 0.096, 14.404], [8.537, 1.467, 6.627], [8.751, 7.109, 10.917], [2.155, 6.35, 11.55], [7.376, 3.233, 5.314], [0.946, 4.693, 7.316], [1.057, 3.973, 17.668], [6.028, 0.192, 10.965], [6.876, 3.673, 9.237], [5.668, 2.308, 6.839], [5.879, 10.232, 12.524], [1.778, 2.098, 10.617], [7.638, 4.477, 6.355], [7.456, 4.764, 10.283], [6.987, 2.137, 9.734], [7.037, 1.801, 6.099], [3.736, 7.984, 9.134], [9.953, 0.593, 15.829], [10.474, 10.297, 9.822], [4.227, 7.091, 6.728], [0.634, 2.072, 6.907], [2.06, 8.692, 7.209], [8.215, 8.492, 15.442], [2.496, 3.972, 17.044], [3.182, 5.93, 10.323], [7.286, 9.528, 13.008], [3.148, 2.152, 11.353], [0.863, 7.367, 11.365], [10.15, 5.696, 7.339], [9.876, 8.063, 11.602], [1.544, 3.213, 7.645], [5.978, 0.838, 9.486], [6.539, 0.26, 5.722], [0.088, 8.867, 9.041], [5.784, 6.479, 8.704], [7.687, 3.846, 7.853], [4.573, 2.698, 7.965], [4.648, 7.604, 12.634], [4.556, 6.764, 9.82], [0.469, 8.68, 7.459], [9.09, 5.178, 6.214], [5.308, 6.998, 11.246], [5.279, 3.87, 8.879], [4.623, 9.208, 12.445], [10.352, 9.984, 6.683], [0.713, 2.636, 18.576], [8.519, 9.176, 14.036], [9.738, 0.863, 8.814], [0.284, 4.044, 12.297], [5.798, 6.813, 7.097], [8.872, 5.609, 10.291], [4.536, 1.378, 8.92], [9.944, 0.983, 7.213], [3.575, 8.362, 7.545], [5.332, 7.261, 14.016], [6.461, 5.6, 6.268], [1.016, 0.097, 15.66], [6.073, 9.755, 6.938], [5.503, 0.844, 13.621], [9.519, 5.755, 8.832], [6.605, 8.215, 6.786], [3.15, 3.108, 7.304], [6.627, 10.364, 8.354], [1.504, 2.949, 9.232], [10.481, 7.232, 6.942], [4.612, 1.248, 22.869], [9.911, 2.502, 20.765], [1.11, 7.969, 24.259], [1.107, 9.223, 22.675], [10.012, 10.382, 20.867], [6.358, 5.384, 23.158], [8.561, 4.954, 18.867], [1.112, 6.497, 22.871], [6.358, 4.009, 24.629], [8.106, 9.225, 22.676], [9.859, 5.386, 23.158], [4.611, 2.717, 24.26], [6.345, 7.816, 20.459], [1.063, 3.68, 20.623], [8.263, 3.798, 20.477], [9.867, 5.115, 21.021], [8.109, 6.5, 22.868], [8.039, 10.292, 19.116], [8.244, 2.417, 18.878], [1.113, 3.971, 22.679], [6.373, 4.468, 20.887], [2.779, 5.199, 20.985], [2.733, 6.543, 19.052], [1.171, 9.081, 20.53], [9.715, 0.983, 19.173], [2.861, 1.57, 24.686], [2.859, 4.01, 24.637], [4.625, 2.676, 18.906], [9.803, 6.557, 19.391], [9.855, 1.571, 24.686], [2.861, 6.821, 24.686], [1.121, 5.096, 18.986], [3.278, 0.878, 17.174], [4.664, 7.517, 15.957], [3.035, 7.908, 20.431], [6.359, 9.261, 24.634], [8.11, 1.252, 22.86], [4.61, 6.499, 22.867], [2.822, 10.419, 21.039], [9.857, 0.135, 23.159], [4.447, 4.022, 20.424], [6.358, 6.818, 24.685], [9.859, 6.82, 24.684], [4.616, 9.224, 22.674], [4.607, 3.972, 22.677], [2.859, 0.135, 23.158], [3.017, 7.7, 17.334], [6.044, 8.036, 17.148], [1.108, 1.247, 22.875], [4.836, 9.056, 20.624], [4.611, 7.969, 24.258], [0.937, 7.69, 18.95], [2.86, 9.262, 24.627], [8.109, 2.719, 24.255], [3.253, 1.11, 19.259], [10.308, 4.57, 16.855], [8.11, 3.977, 22.673], [6.364, 1.568, 24.683], [8.109, 7.969, 24.26], [9.858, 4.012, 24.63], [6.362, 0.132, 23.158], [4.324, 5.319, 18.852], [6.607, 0.281, 16.518], [7.658, 9.2, 17.291], [7.982, 8.927, 20.569], [8.478, 7.818, 18.665], [1.109, 2.72, 24.263], [6.373, 10.322, 21.142], [2.86, 5.382, 23.163], [9.854, 9.262, 24.631], [9.806, 7.843, 20.918], [4.479, 10.102, 19.012], [8.495, 3.563, 17.209], [2.114, 10.449, 13.008], [4.33, 3.807, 13.091], [9.551, 10.329, 17.216], [4.377, 5.597, 15.955], [4.658, 3.991, 17.028], [9.452, 2.098, 16.092], [6.712, 4.023, 16.753], [10.095, 4.046, 13.689], [4.95, 0.711, 15.666], [3.756, 9.422, 15.492], [1.387, 10.428, 18.872], [2.762, 2.633, 20.621], [8.212, 2.214, 12.881], [2.279, 9.723, 16.957], [0.559, 6.242, 14.889], [9.776, 9.658, 11.164], [4.609, 2.616, 15.588]]}, "structure_after_r2SCAN": {"cell_angstrom": [10.5, 10.5, 30.0], "elements": "O O O O O O O O O O Si O O Si O Si O Si Si Si O O Si O Si Si O O O O O O O O O Si Si Si Si O O O O Si Si Si Si O O O O O O Si O Si Si Si O Si Si O O O Si O O O O O O O O O Hf O O Hf O O O O Hf Hf O Hf Hf O O O O O O O Hf Hf Hf O O O Hf O O O O Hf O O O O O Hf Hf O O O O Hf O O O Hf Hf O O Hf Hf O O O Hf O Hf O O Hf Hf O Hf O Hf O O O Zr Rb Rb O O Zr O O O Zr O O O Rb Zr Rb O O", "tags": "111111010110011001101100110001111110100000001100101011010100010101000000212212122222111121121111122112211112221212222211212122112222211111212211111111111111111111", "positions_angstrom": [[1.651, 4.931, 12.176], [3.07, 7.046, 12.604], [9.641, 8.064, 13.135], [1.36, 0.492, 10.238], [9.808, 4.698, 11.166], [0.575, 2.519, 11.655], [4.453, 9.65, 7.075], [9.245, -0.082, 14.321], [8.537, 1.467, 6.627], [8.745, 7.108, 10.866], [2.146, 6.295, 11.481], [7.376, 3.233, 5.314], [0.946, 4.693, 7.316], [1.11, 3.704, 17.55], [6.05, 0.141, 10.94], [6.876, 3.673, 9.237], [5.668, 2.308, 6.839], [5.93, 10.086, 12.464], [1.78, 2.08, 10.602], [7.638, 4.477, 6.355], [7.436, 4.775, 10.27], [6.978, 2.137, 9.732], [7.037, 1.801, 6.099], [3.736, 7.984, 9.134], [10.003, 0.366, 15.716], [10.474, 10.297, 9.82], [4.227, 7.091, 6.728], [0.634, 2.072, 6.907], [2.06, 8.692, 7.209], [8.276, 8.25, 15.337], [2.557, 3.77, 16.939], [3.157, 5.886, 10.241], [7.306, 9.315, 12.92], [3.157, 2.12, 11.326], [0.882, 7.328, 11.256], [10.15, 5.696, 7.339], [9.908, 8.024, 11.529], [1.544, 3.213, 7.645], [5.978, 0.838, 9.486], [6.539, 0.26, 5.722], [0.088, 8.867, 9.041], [5.784, 6.479, 8.704], [7.687, 3.846, 7.853], [4.573, 2.698, 7.965], [4.654, 7.486, 12.585], [4.535, 6.725, 9.785], [0.469, 8.68, 7.459], [9.09, 5.178, 6.214], [5.3, 6.878, 11.206], [5.279, 3.87, 8.879], [4.659, 9.083, 12.372], [10.352, 9.984, 6.683], [0.745, 2.346, 18.413], [8.54, 8.988, 13.948], [9.738, 0.863, 8.814], [0.269, 3.999, 12.273], [5.798, 6.813, 7.097], [8.86, 5.594, 10.284], [4.536, 1.378, 8.92], [9.944, 0.983, 7.213], [3.575, 8.362, 7.545], [5.362, 7.084, 13.935], [6.461, 5.6, 6.268], [1.049, -0.16, 15.508], [6.073, 9.755, 6.938], [5.564, 0.652, 13.603], [9.519, 5.755, 8.832], [6.605, 8.215, 6.786], [3.15, 3.108, 7.304], [6.627, 10.364, 8.354], [1.504, 2.949, 9.232], [10.481, 7.232, 6.942], [4.692, 0.856, 22.745], [9.987, 2.143, 20.641], [1.19, 7.577, 24.135], [1.187, 8.831, 22.551], [10.092, 10.018, 20.729], [6.439, 4.992, 23.034], [8.581, 4.651, 18.78], [1.192, 6.105, 22.747], [6.438, 3.618, 24.504], [8.186, 8.833, 22.552], [9.939, 4.994, 23.034], [4.692, 2.325, 24.136], [6.439, 7.462, 20.311], [1.136, 3.33, 20.5], [8.332, 3.457, 20.367], [9.943, 4.749, 20.9], [8.189, 6.108, 22.744], [8.1, 9.984, 19.007], [8.308, 2.11, 18.754], [1.193, 3.58, 22.555], [6.443, 4.113, 20.778], [2.847, 4.842, 20.858], [2.791, 6.197, 18.901], [1.253, 8.732, 20.402], [9.766, 0.664, 19.062], [2.941, 1.178, 24.562], [2.939, 3.619, 24.513], [4.702, 2.365, 18.775], [9.866, 6.226, 19.282], [9.935, 1.179, 24.562], [2.941, 6.429, 24.562], [1.182, 4.774, 18.896], [3.305, 0.572, 17.083], [4.707, 7.255, 15.875], [3.126, 7.554, 20.265], [6.439, 8.869, 24.51], [8.19, 0.861, 22.736], [4.69, 6.108, 22.743], [2.906, 10.05, 20.91], [9.937, -0.257, 23.035], [4.517, 3.69, 20.3], [6.438, 6.426, 24.561], [9.939, 6.429, 24.56], [4.696, 8.832, 22.55], [4.687, 3.58, 22.553], [2.939, -0.257, 23.034], [3.037, 7.402, 17.194], [6.106, 7.744, 17.057], [1.189, 0.856, 22.751], [4.924, 8.689, 20.499], [4.691, 7.577, 24.134], [1.0, 7.352, 18.832], [2.94, 8.87, 24.503], [8.19, 2.327, 24.131], [3.364, 0.761, 19.148], [10.359, 4.356, 16.772], [8.19, 3.585, 22.549], [6.444, 1.176, 24.559], [8.189, 7.577, 24.136], [9.938, 3.62, 24.506], [6.442, -0.26, 23.034], [4.423, 5.014, 18.746], [6.674, 0.008, 16.425], [7.707, 8.915, 17.186], [8.064, 8.587, 20.444], [8.587, 7.524, 18.522], [1.19, 2.329, 24.139], [6.456, 9.953, 21.017], [2.94, 4.991, 23.039], [9.934, 8.87, 24.507], [9.872, 7.473, 20.815], [4.621, 9.792, 18.905], [8.567, 3.314, 17.124], [2.198, 10.371, 12.912], [4.255, 3.753, 13.126], [9.611, 10.093, 17.096], [4.475, 5.327, 15.831], [4.742, 3.729, 16.928], [9.542, 1.885, 15.958], [6.798, 3.752, 16.575], [10.143, 4.004, 13.695], [4.992, 0.442, 15.618], [3.801, 9.164, 15.404], [1.482, 10.084, 18.744], [2.831, 2.281, 20.486], [8.072, 2.324, 13.334], [2.28, 9.432, 16.827], [0.538, 6.184, 14.904], [9.8, 9.635, 11.16], [4.623, 2.344, 15.52]]}, "run_times": ["melt and quench of 2 cells with the learned potential PET-MAD, 64 runs (162 atoms): 2,123 to 4,220 s each on 4 vCPUs (AMD EPYC, Intel Xeon).", "r²SCAN relaxation, 127 runs (162 atoms): 100 to 1,238 s each on 16 vCPUs (AMD EPYC, Intel Xeon).", "HSE06 single point, 4 runs (162 atoms): 411 to 592 s each on 16 vCPUs (AMD EPYC)."]}